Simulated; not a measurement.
{"formula": "NiRhIr2", "space_group": "Pmm2", "property": "plasma frequency and Fermi velocity", "method": {"name": "r²SCAN", "program": "The DFT code and BoltzTraP2 26.3.1", "known_error": "In our tests on 28 metals, its plasma frequencies missed the measured ones by 13% in the median and were mostly too high, most of all in the magnets Fe and FeSn, at 1.7 and 2.6 times the measured."}, "notes": ["BoltzTraP2 interpolated the bands from 2106 irreducible k-points. The sums over the Fermi surface are at 300 K, without spin–orbit coupling. The plasma frequency is Drude's, unscreened. All electrons are taken to have one mean free path λ, which isn't calculated. Correlations that make electrons heavier are left out.", "These are the figures of the magnetic order that is given, and can change much with that order."], "caution": "The crystal's structure or ground state is in some doubt; see the notes after the results.", "values": {"plasma_frequency_eV": 5.35, "rms_fermi_velocity_1e5_m_per_s": 3.91, "resistivity_times_mean_free_path_1e-16_ohm_m2": 7.6, "lowest_plasma_frequency_eV": 4.47, "highest_plasma_frequency_eV": 5.84, "resistivity_times_mean_free_path_along_best_axis_1e-16_ohm_m2": 6.76, "resistivity_times_mean_free_path_along_worst_axis_1e-16_ohm_m2": 9.13}, "structure": {"cell": {"a": 2.69, "b": 3.732, "c": 5.283}, "sites": [["Ni", "1a", 0, 0, 0], ["Rh", "1d", 0.5, 0.5, 0.2446], ["Ir", "1a", 0, 0, 0.5045], ["Ir", "1d", 0.5, 0.5, 0.756]], "relaxed_in": "r²SCAN", "starting_structure": "a calculated one from the Alexandria database"}, "ground_state": {"method": "r²SCAN", "program": "dft", "energy_above_hull_meV_per_atom": 28, "magnetic_order": "antiferromagnetic", "kind_of_order_is_decided_in_this_method": false}, "notes_on_the_results": {"notes": ["The plasma frequency is 5.84 eV along c, 5.64 along a and 4.47 along b, with a root mean square of 5.35. On their own k-mesh, these sums have 0.95 states per eV and atom at the Fermi level.", "The resistivity times λ is 6.76 × 10⁻¹⁶ Ω m² along c, 7.28 along a and 9.13 along b, with a harmonic mean of 7.60.", "The remaining notes are on the crystal's structure and ground state.", "The magnetic order is undecided, since the lowest states are too close to rank with confidence. DFT often gives a metal weak moments that the real one lacks, so this one's may not be real."]}, "run_times": {"this_property": ["r²SCAN single point with band energies, 11 runs (8 atoms, 1,944 k-points, spin-polarised): from 71 s (bands at 125 k-points) to 3.5 min (bands at 407 k-points) on 16 vCPUs (Intel Xeon), summing to 23 min.", "BoltzTraP2, band interpolation and Boltzmann transport, 4 runs (8 atoms): from 9 s (20 bands, 125 irreducible k-points) to 45 s (22 bands, 2,106 irreducible k-points) on 4 vCPUs (AMD EPYC), summing to 87 s.", "Together these used 6.2 vCPU-hours."]}}